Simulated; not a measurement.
{"formula": "Cs4Mg3H10", "space_group": "Cmce", "property": "point defect", "of": {"defect": "Tb on Mg's site", "site": ["Mg", "8f", 0, 0.1168, 0.8441]}, "method": {"name": "r²SCAN supercell at one k-point, searched from several starting structures in PBEsol, corrected for its size, and set against HSE06's band edges, with the 4f electrons of Tb held in the core, as many as Tb³⁺ has", "program": "VASP 6.6.1, with our DFT code for the band edges and the permittivity, and pydefect 0.10.1 for the correction", "known_error": "This sort of defect wasn't checked systematically, but donors' levels deeper than 0.1 eV were 0.4 eV from measured ones on average, and anion vacancies' 0.6 eV; any level at which the 4f shell of Tb gains or loses an electron is missing, and so is any charge that needs one; formation energies were 0.5 eV off for Schottky and Frenkel pairs, nearly all in halides, and a like calculation of neutral oxygen vacancies was 0.8 eV off."}, "notes": ["The 4f electrons of Tb are held in the core, so any band edge, level or trapping that they would bring is left out.", "Each charge's spin was chosen at a k-point that splits degenerate levels, and in PBEsol unless another came close there, so a higher one may be the true one. Only the nearest neighbours are listed, so longer bonds may be left out. HSE06 often makes so wide a gap too narrow, by a few tenths of an eV or, in the widest, by over 2 eV, so levels may lie further from one edge or both than is given, and one just inside the true gap may be missed. The edges' error also passes into the formation energies of charged states, and of those with a shallow or localised carrier.", "The remaining notes are on the crystal's structure and ground state.", "The measured crystal that matches it was made under high pressure, and may be only metastable at normal pressure.", "The gap in r²SCAN is typically 20 to 30% too narrow, by our tests."], "caution": "Some of these results are doubtful; see the notes after them.", "values": {"host_band_gap_eV": 4.27, "stable_charges": [1, 0, -1], "transition_levels": [{"charges": "+1/0", "above_valence_band_eV": 2.99, "below_conduction_band_eV": 1.28}, {"charges": "0/-1", "above_valence_band_eV": 4.07, "below_conduction_band_eV": 0.2}], "formation_energy_with_fermi_level_at_valence_band_top_eV": {"+1": -1.42, "0": 1.58, "-1": 5.65, "-2": 10.32}, "formation_energy_with_fermi_level_in_mid_gap_eV": 0.72, "growth_for_these_energies": {"chemical_potentials_from_elements_at_0_K_eV": {"Tb": -1.23, "Mg": 0.0}, "in_equilibrium_with": ["elemental Cs", "elemental Mg", "solid TbH₂ from the Materials Project"]}, "unpaired_electrons_outside_4f_shells": {"+1": 0, "0": 1, "-1": 2}, "capture_of_a_carrier": {"charge_before": 0, "captures": "hole", "zero_phonon_line_eV": 2.99, "relaxation_energy_eV": 0.65, "mean_phonon_energy_meV": 95, "huang_rhys_factor": null, "classical_barrier_to_nonradiative_capture_eV": 2.12, "emission_peak_if_radiative_eV": 2.35, "emission_width_at_300_K_eV": 0.6}}, "structure": {"cell": {"a": 6.236, "b": 14.729, "c": 13.708}, "sites": [["Cs", "8f", 0, 0.0464, 0.3609], ["Cs", "8f", 0, 0.2459, 0.1056], ["Mg", "4a", 0, 0, 0], ["Mg", "8f", 0, 0.1168, 0.8441], ["H", "8e", 0.25, 0.3918, 0.25], ["H", "8f", 0, 0.0235, 0.1416], ["H", "8f", 0, 0.2553, 0.3535], ["H", "16g", 0.2056, 0.0945, 0.9603]], "relaxed_in": "r²SCAN", "starting_structure": "a measured one, of the deuterated compound, from the Crystallography Open Database"}, "ground_state": {"method": "r²SCAN", "program": "our DFT code", "energy_above_hull_meV_per_atom": 0, "magnetic_order": "none"}, "notes_on_the_results": {"notes": ["Charges from +1 to −3 were calculated, in a supercell of 102 atoms whose images lie 11.9 Å apart. There, at one mean-value k-point, away from Γ, VASP relaxed 24 defect structures with PBEsol, and then, with r²SCAN, the best at each charge that the defect held. A relaxation stops, often at its first step in the second functional, once it is predicted to gain under 4 meV more in the first or 8 meV in the second, and that gain is counted. One that runs out of steps may have up to 50 meV left. The size correction (after Kumagai and Oba) uses a static permittivity of 7.1 to 9.8 by axis. Of two sites it is on the one that is lowest at a charge of +1, by 0.78 eV in PBEsol. Its other charges were started only there, and on another site its levels may differ.", "Aligned by the mean electrostatic potential, HSE06's valence-band top lies 0.42 eV below r²SCAN's, and its conduction-band bottom 0.11 eV above r²SCAN's, whose gap is 3.75 eV with the supercell's settings. Unless it is said below, a deep level stays put while those edges move, so its depth changes by that edge's shift.", "At a charge of +1, it has 6 H at 2.11 to 2.17 Å, where Mg had 6 H at 1.89 to 2.08 Å. At a charge of 0, with one unpaired electron and 79% of the atoms' spin on one Tb, it has 6 H at 2.09 to 2.29 Å, where Mg had 6 H at 1.89 to 2.08 Å, and one H atom has moved 0.9 Å off its site. At a charge of −1, with two unpaired electrons and 75% of the atoms' spin on one Tb, it has 6 H at 2.13 to 2.35 Å, where Mg had 6 H at 1.89 to 2.08 Å, and one H atom has moved 0.9 Å off its site.", "By these energies the crystal can't form from H₂ at 1000 K and 1 bar (−0.71 eV for H), so the growth that needs the least of that gas is taken, whether or not it is the best.", "At a charge of 0 the defect can capture a hole from the valence-band top, which frees 2.99 eV. The atoms then move, by 3.8 amu^½ Å in mass-weighted distance, and give 0.65 eV to phonons, so the emission peaks at 2.35 eV. Of that relaxation, 0.27 eV is the correction for the cell's size, mostly for the ions' polarisation beyond it. The motion and its forces are only those within the cell. By the forces that set off that motion, the phonons' mean energy is 95 meV, and so the Huang–Rhys factor is 6.8. That makes the band 0.58 eV wide at half its height in the cold, and 0.60 eV at 300 K. The two states' parabolas cross 2.1 eV up, which is the classical barrier to capture without light. Any error in HSE06's gap passes into these energies. Stiff modes rule the phonons' mean energy, and far softer ones the atoms' motion, so that Huang–Rhys factor can't be trusted. This isn't the light of a transition within Tb's own d or f shells, which wasn't calculated. The hole is taken from its band's edge, though by this method it first traps itself in this crystal, by 0.39 eV, which would lower the zero-phonon line by as much. In our tests in GaN, this method's emission peaks were 0.15 to 0.9 eV too low.", "With the Fermi level at the valence-band top, the formation energy is 15.69 eV at a charge of −3. By these runs that charge is never stable, and in a larger cell the defect may not keep it.", "With the Fermi level less than 1.42 eV above the valence-band top its energy is below zero, so it would form until it had pushed the Fermi level back."]}, "run_times": {"this_property": ["Our DFT code, r²SCAN single point (34 atoms, 16 k-points): 19 s on 4 vCPUs (Intel Xeon).", "Our DFT code, HSE06 single point with band energies (34 atoms, 12 k-points, bands at 2 k-points): 2.5 min on 16 vCPUs (AMD EPYC).", "Our DFT code, r²SCAN single point with band energies (34 atoms, 40 k-points, bands at 4 k-points): 7 s on 16 vCPUs (AMD EPYC).", "Our DFT code, r²SCAN DFPT Γ-point phonons, permittivity and Born charges with their ground state (34 atoms, 16 k-points, further k-points of its own for the field's response): 74 s on 16 vCPUs (AMD EPYC).", "pydefect, finite-size charge corrections, 27 runs: 2 to 3 s each on 4 vCPUs, summing to 60 s.", "Its runs, timed or not, include those on the perfect crystal, and any on an element, but not those behind its hull of competing phases."]}}